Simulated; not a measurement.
{"formula": "CaYPdCu", "space_group": "Amm2", "property": "orbital make-up of the electronic states", "method": {"name": "r²SCAN, with Löwdin's projections of the states", "program": "our DFT code", "known_error": "In our tests on 61 crystals, our DFT code and VASP agreed within 0.05 eV on a centre and 1 point on a share nine times in ten, but another choice of orbitals often changes a share by 10 to 60% of itself, and typically moves a centre by 0.1 eV, or by 0.3 for an early metal's d and 0.7 for a metal's p."}, "notes": ["Our DFT code projects the states on free atoms' orbitals, made orthogonal by Löwdin's method, and our own script averages over energy, so counts and shares are approximate.", "A shell's centre is the mean energy of the middle 80% of its filled states, over all its element's atoms, and its marks are the means around their 10% and 90% points. Its count includes its share of the bonds, so a formally empty shell has one too.", "Energies are from the Fermi level, and states are counted down to −12 eV, or −17 for Y 4d. A shell may have gaps between its marks, so its centre is a mean and needn't be a level. Weight in a distant band can pull a mark far out, and the centre too.", "Densities of states are of both spins, and are converged to about 5%, except beside narrow peaks and in dips. Those at the Fermi level are averaged over about 0.1 eV, so beside a steep edge they take in its tail.", "The rest of the states lies in shells that aren't named, such as most elements' outer s, or in no orbital, as between the atoms. Most metals' empty p shells aren't projected on, so their neighbours' counts and shares take in part of that weight.", "The empty d shell of Ca is projected on for the shares, and not for the counts.", "The d shells of Ca and Y are wide enough to take in part of the neighbours' states, so their weight in the filled states and at the Fermi level can be too high."], "structure": {"cell": {"a": 4.313, "b": 3.898, "c": 10.773}, "sites": [["Ca", "2a", 0, 0, 0], ["Y", "2b", 0.5, 0, 0.2791], ["Pd", "2a", 0, 0, 0.7177], ["Cu", "2b", 0.5, 0, 0.5737]], "relaxed_in": "r²SCAN", "starting_structure": "a calculated one from the Alexandria database"}, "values": {"filled_shells": {"Y 4d": {"electrons_per_atom": 2.0, "centre_eV": -2.03, "lower_mark_eV": -4.1, "upper_mark_eV": -0.2}, "Pd 4d": {"electrons_per_atom": 9.5, "centre_eV": -3.37, "lower_mark_eV": -4.1, "upper_mark_eV": -2.4}, "Cu 3d": {"electrons_per_atom": 9.8, "centre_eV": -3.04, "lower_mark_eV": -3.8, "upper_mark_eV": -2.4}}, "states_at_the_fermi_level_per_eV_per_atom": 0.62, "mean_states_per_eV_per_atom_in_ranges_from_the_fermi_level": {"−1.5 to 0 eV": 0.38, "−0.3 to 0 eV": 0.57, "0 to 0.3 eV": 0.56, "0 to 1.5 eV": 0.84}, "shares_at_the_fermi_level_percent": {"Y 4d": 42, "Ca 3d": 19, "Pd 4d": 5, "Cu 3d": 3, "the rest": 32}, "states_at_the_fermi_level_per_eV_per_atom_of_its_element": {"Ca 3d": 0.46, "Y 4d": 1.04, "Pd 4d": 0.11, "Cu 3d": 0.062}}, "ground_state": {"method": "r²SCAN", "program": "our DFT code", "energy_above_hull_meV_per_atom": 41, "magnetic_order": "none"}, "notes_on_the_results": {"notes": ["Within 1.5 eV of the Fermi level the density of states, per eV and atom and averaged over about 0.1 eV, is highest (1.10) at the upper end of that range. Within 1.5 eV of the Fermi level it is lowest (0.18) at −1.05 eV."]}, "run_times": {"this_property": ["Our DFT code, r²SCAN single point with density of states, 2 runs (4 atoms, 800 k-points, 4,860-point k-mesh for the density of states): 24 to 29 s each on 16 vCPUs (AMD EPYC).", "Of these, the runs added for the analysis of the shells (methods run: r²SCAN) used 7.7 vCPU-minutes.", "Of these, the runs added for the analysis of the Fermi level (methods run: r²SCAN) used 6.4 vCPU-minutes.", "A calculation may also rest on runs that weren't added for it."]}}